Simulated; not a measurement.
{"formula": "Sc2V3O8", "space_group": "P-1", "property": "shifts of the vibrations at Γ with pressure", "method": {"name": "harmonic modes at Γ, from force constants by displacements in r²SCAN+U, in cells with 2% less and more volume, with the shape and atoms relaxed, in the same magnetic order", "program": "The DFT code, with our own scripts for the modes and their slopes", "known_error": "We haven't tested a magnet's slopes against measurement, but in 14 insulators without moments, half of 62 measured slopes, all under 10 cm⁻¹ per GPa, were met within 0.4."}, "notes": ["A Grüneisen parameter is −d ln ν/d ln V, and a slope is that times the frequency over the bulk modulus, both at zero pressure and 0 K.", "Polar modes are taken at their transverse frequencies.", "In our tests, two codes' Grüneisen parameters differed by up to 0.15 for lines above 170 cm⁻¹, and mostly by up to 0.4 for those from 90 to 150, and none under 90 was compared.", "The cell's angles change too, so the axes' changes needn't add up to the volume's.", "The remaining notes are on the crystal's structure and ground state.", "In our tests on oxides, the gap in r²SCAN with a U missed measured ones by 0.5 eV on average, and was about as often too wide as too narrow.", "r²SCAN+U can choose the wrong magnetic order, or give one to a crystal that really has none.", "With a U, an order of the d orbitals can distort a crystal far more than it really does."], "structure": {"cell": {"a": 4.982, "b": 5.752, "c": 6.01, "alpha": 118.34, "beta": 107.87, "gamma": 90.22}, "sites": [["Sc", "2i", 0.1648, 0.7304, 0.4632], ["V", "1a", 0, 0, 0], ["V", "2i", 0.4979, 0.7362, 0.0091], ["O", "2i", 0.0917, 0.1136, 0.7626], ["O", "2i", 0.0919, 0.6477, 0.7621], ["O", "2i", 0.4139, 0.6191, 0.2195], ["O", "2i", 0.4313, 0.1157, 0.2154]], "relaxed_in": "r²SCAN+U (U = 1 eV on V)", "starting_structure": "a calculated one from the Alexandria database"}, "values": {"highest_mode_slope_cm-1_per_GPa": 4.5, "highest_mode_gruneisen_parameter": 1.2, "least_gruneisen_parameter_of_modes_from_50_cm-1": 0.58, "modes": [{"frequency_cm-1": 188, "symmetry": "Au", "allowed_in": "infrared", "gruneisen_parameter": 8.15, "slope_cm-1_per_GPa": 8.2, "kinetic_energy_and_motion": "O 44%, V 34%, Sc 22%"}, {"frequency_cm-1": 194, "symmetry": "Ag", "allowed_in": "Raman", "gruneisen_parameter": 0.64, "slope_cm-1_per_GPa": 0.7, "kinetic_energy_and_motion": "V 72%, Sc 18%"}, {"frequency_cm-1": 201, "symmetry": "Au", "allowed_in": "infrared", "gruneisen_parameter": 1.52, "slope_cm-1_per_GPa": 1.6, "kinetic_energy_and_motion": "O 43%, V 37%, Sc 20%"}, {"frequency_cm-1": 215, "symmetry": "Ag", "allowed_in": "Raman", "gruneisen_parameter": 0.71, "slope_cm-1_per_GPa": 0.8, "kinetic_energy_and_motion": "V 60%, Sc 30%"}, {"frequency_cm-1": 229, "symmetry": "Au", "allowed_in": "infrared", "gruneisen_parameter": 0.74, "slope_cm-1_per_GPa": 0.9, "kinetic_energy_and_motion": "V 66%, O 30%"}, {"frequency_cm-1": 231, "symmetry": "Ag", "allowed_in": "Raman", "gruneisen_parameter": 1.16, "slope_cm-1_per_GPa": 1.4, "kinetic_energy_and_motion": "Sc 52%, O 28%, V 20%"}, {"frequency_cm-1": 249, "symmetry": "Ag", "allowed_in": "Raman", "gruneisen_parameter": 0.62, "slope_cm-1_per_GPa": 0.8, "kinetic_energy_and_motion": "O 55%, Sc 39%"}, {"frequency_cm-1": 281, "symmetry": "Au", "allowed_in": "infrared", "gruneisen_parameter": 0.89, "slope_cm-1_per_GPa": 1.3, "kinetic_energy_and_motion": "O 45%, V 39%, Sc 16%"}, {"frequency_cm-1": 283, "symmetry": "Au", "allowed_in": "infrared", "gruneisen_parameter": 1.57, "slope_cm-1_per_GPa": 2.4, "kinetic_energy_and_motion": "Sc 49%, V 42%"}, {"frequency_cm-1": 289, "symmetry": "Au", "allowed_in": "infrared", "gruneisen_parameter": 1.32, "slope_cm-1_per_GPa": 2.0, "kinetic_energy_and_motion": "V 44%, Sc 39%, O 17%"}, {"frequency_cm-1": 294, "symmetry": "Ag", "allowed_in": "Raman", "gruneisen_parameter": 1.15, "slope_cm-1_per_GPa": 1.8, "kinetic_energy_and_motion": "Sc 71%, O 29%"}, {"frequency_cm-1": 325, "symmetry": "Au", "allowed_in": "infrared", "gruneisen_parameter": 0.58, "slope_cm-1_per_GPa": 1.0, "kinetic_energy_and_motion": "O 54%, V 44%"}, {"frequency_cm-1": 337, "symmetry": "Ag", "allowed_in": "Raman", "gruneisen_parameter": 1.32, "slope_cm-1_per_GPa": 2.4, "kinetic_energy_and_motion": "O 60%, Sc 33%"}, {"frequency_cm-1": 347, "symmetry": "Au", "allowed_in": "infrared", "gruneisen_parameter": 2.15, "slope_cm-1_per_GPa": 4.0, "kinetic_energy_and_motion": "O 67%, Sc 24%"}, {"frequency_cm-1": 362, "symmetry": "Ag", "allowed_in": "Raman", "gruneisen_parameter": 1.33, "slope_cm-1_per_GPa": 2.6, "kinetic_energy_and_motion": "O 75%"}, {"frequency_cm-1": 364, "symmetry": "Au", "allowed_in": "infrared", "gruneisen_parameter": 1.36, "slope_cm-1_per_GPa": 2.6, "kinetic_energy_and_motion": "O 91%"}, {"frequency_cm-1": 389, "symmetry": "Ag", "allowed_in": "Raman", "gruneisen_parameter": 1.95, "slope_cm-1_per_GPa": 4.0, "kinetic_energy_and_motion": "O 59%, V 25%, Sc 16%"}, {"frequency_cm-1": 398, "symmetry": "Ag", "allowed_in": "Raman", "gruneisen_parameter": 1.33, "slope_cm-1_per_GPa": 2.8, "kinetic_energy_and_motion": "O 65%, V 30%"}, {"frequency_cm-1": 405, "symmetry": "Au", "allowed_in": "infrared", "gruneisen_parameter": 1.45, "slope_cm-1_per_GPa": 3.1, "kinetic_energy_and_motion": "O 75%, V 21%; stretches V–O"}, {"frequency_cm-1": 417, "symmetry": "Ag", "allowed_in": "Raman", "gruneisen_parameter": 1.8, "slope_cm-1_per_GPa": 4.0, "kinetic_energy_and_motion": "O 87%; stretches V–O"}, {"frequency_cm-1": 422, "symmetry": "Au", "allowed_in": "infrared", "gruneisen_parameter": 1.57, "slope_cm-1_per_GPa": 3.5, "kinetic_energy_and_motion": "O 60%, V 28%; stretches V–O"}, {"frequency_cm-1": 435, "symmetry": "Ag", "allowed_in": "Raman", "gruneisen_parameter": 0.88, "slope_cm-1_per_GPa": 2.0, "kinetic_energy_and_motion": "O 82%"}, {"frequency_cm-1": 454, "symmetry": "Au", "allowed_in": "infrared", "gruneisen_parameter": 1.62, "slope_cm-1_per_GPa": 3.9, "kinetic_energy_and_motion": "O 64%, V 23%; stretches V–O"}, {"frequency_cm-1": 458, "symmetry": "Au", "allowed_in": "infrared", "gruneisen_parameter": 1.6, "slope_cm-1_per_GPa": 3.9, "kinetic_energy_and_motion": "O 74%, V 22%; stretches V–O"}, {"frequency_cm-1": 467, "symmetry": "Ag", "allowed_in": "Raman", "gruneisen_parameter": 1.29, "slope_cm-1_per_GPa": 3.2, "kinetic_energy_and_motion": "O 90%; stretches V–O"}, {"frequency_cm-1": 483, "symmetry": "Ag", "allowed_in": "Raman", "gruneisen_parameter": 0.8, "slope_cm-1_per_GPa": 2.1, "kinetic_energy_and_motion": "O 96%; stretches V–O"}, {"frequency_cm-1": 493, "symmetry": "Au", "allowed_in": "infrared", "gruneisen_parameter": 1.09, "slope_cm-1_per_GPa": 2.9, "kinetic_energy_and_motion": "O 92%; stretches V–O"}, {"frequency_cm-1": 509, "symmetry": "Au", "allowed_in": "infrared", "gruneisen_parameter": 1.99, "slope_cm-1_per_GPa": 5.4, "kinetic_energy_and_motion": "O 66%, V 30%; stretches V–O"}, {"frequency_cm-1": 520, "symmetry": "Ag", "allowed_in": "Raman", "gruneisen_parameter": 1.1, "slope_cm-1_per_GPa": 3.0, "kinetic_energy_and_motion": "O 76%, V 23%"}, {"frequency_cm-1": 524, "symmetry": "Au", "allowed_in": "infrared", "gruneisen_parameter": 1.92, "slope_cm-1_per_GPa": 5.4, "kinetic_energy_and_motion": "O 92%; stretches V–O"}, {"frequency_cm-1": 548, "symmetry": "Ag", "allowed_in": "Raman", "gruneisen_parameter": 1.24, "slope_cm-1_per_GPa": 3.6, "kinetic_energy_and_motion": "O 84%; stretches V–O"}, {"frequency_cm-1": 572, "symmetry": "Ag", "allowed_in": "Raman", "gruneisen_parameter": 1.69, "slope_cm-1_per_GPa": 5.2, "kinetic_energy_and_motion": "O 96%; stretches V–O"}, {"frequency_cm-1": 595, "symmetry": "Au", "allowed_in": "infrared", "gruneisen_parameter": 1.48, "slope_cm-1_per_GPa": 4.7, "kinetic_energy_and_motion": "O 84%; stretches V–O"}, {"frequency_cm-1": 632, "symmetry": "Ag", "allowed_in": "Raman", "gruneisen_parameter": 1.27, "slope_cm-1_per_GPa": 4.3, "kinetic_energy_and_motion": "O 99%; stretches V–O"}, {"frequency_cm-1": 662, "symmetry": "Au", "allowed_in": "infrared", "gruneisen_parameter": 1.37, "slope_cm-1_per_GPa": 4.8, "kinetic_energy_and_motion": "O 89%; stretches V–O"}, {"frequency_cm-1": 712, "symmetry": "Ag", "allowed_in": "Raman", "gruneisen_parameter": 1.2, "slope_cm-1_per_GPa": 4.5, "kinetic_energy_and_motion": "O 98%; stretches V–O"}], "bulk_modulus_GPa": 187, "percent_change_of_axes_for_1_percent_of_volume": {"a": 0.38, "b": 0.35, "c": 0.27}}, "ground_state": {"method": "r²SCAN+U", "program": "dft", "energy_above_hull_meV_per_atom": 9, "magnetic_order": "antiferromagnetic"}, "notes_on_the_results": {"notes": ["A separate calculation of its harmonic spectrum, by frozen waves, found no imaginary mode at its own wavevectors.", "The remaining notes are on the crystal's structure and ground state.", "The crystal's relaxation began in space group C2/m with 13 atoms in the primitive cell, and didn't keep that symmetry.", "Against the structure on which the magnetic orders were first compared, the lowest one's relaxation shifts atoms by up to 0.06 Å."]}, "run_times": {"this_property": ["r²SCAN+U relaxation in a fixed cell, 9 runs (26 atoms, 144 k-points, spin-polarised): from 54 s (2 steps) to 3.5 min (6 steps) on 16 vCPUs (AMD EPYC), summing to 17 min.", "r²SCAN+U finite-difference Γ-point phonons with their ground state, 3 runs (26 atoms, 80 k-points, spin-polarised): 20 to 42 min each on 16 vCPUs (AMD EPYC), summing to 86 min.", "Together these used 27 vCPU-hours."]}}